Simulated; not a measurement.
{"material": "amorphous Al₆₄B₃₀Ge₆ oxide", "family": "silicate glasses and oxynitrides", "design": {"base": "Al", "second": "Ge", "second_percent": 6, "third": "B", "third_percent": 30, "fourth": null, "fourth_percent": 0, "nitrogen": 0}, "nominal_atomic_percent": {"Al": 25.3, "B": 11.86, "Ge": 2.37, "O": 60.47}, "method": "One cell of this glass, which learned potentials quenched from the melt and DFT then relaxed. One cell's values scatter about the glass's. Springs kept the hot anions from pairing. So fast a quench leaves more disorder than a real glass has, and the composition may really crystallise or unmix. VASP then calculated the cells in r²SCAN+rVV10 at one k-point, without spin. A cell counts as relaxed if no force is over 0.15 eV/Å. A learned potential proposes how the ions follow a strain or a field, and directions in which it slides are pinned. That can leave one cell's modulus a fifth too high. The moduli are Voigt's averages, an upper bound. Neighbours are counted within 1.32 times the cation's usual distance to its three nearest anions, and their means are over the cations. The mean bond length averages each kind of bond's median. The formation energy is from the elements' crystals and molecules, whose runs had their own cutoff and k-meshes, with no correction. The electrons' responses are plain r²SCAN's. The spectrum is of independent electrons on a finer mesh, with the empty bands raised by HSE06's shift. Tauc's line is fitted where α is 30,000 to 200,000 per cm, and no gap is given where it ends well below the cells' lowest transitions. The index is at 633 nm, from ε∞ in a finite field, with that spectrum's dispersion.", "check_against_measurements": {"summary": "Against measurements on dense films and bulk glasses of oxides and oxynitrides, this method's mean error, and its root-mean-square error in a change, were: density 1% low and 5% (45 cases); Young's modulus 18% low and 21% (29 cases); index 1% high and 3% (34 cases); dielectric constant κ 3% low and 37% (76 cases); Tauc gap 13% low and 23% (31 cases, and 1 with no value). Over amorphous materials of all sorts, they were 1% high and 2% for 50 bond lengths, and 1% high and 13% for 53 coordination numbers. No formation energy or thermal conductivity was compared.", "properties": {"density": {"bar": "met", "least_change_taken_as_resolved": "12%"}, "Young's modulus": {"bar": "missed, with an error in a change of 21% (23% among films), against a bar of 11% and 64% for predicting no change", "least_change_taken_as_resolved": "26%"}, "refractive index": {"bar": "missed, with an error in a change of 4.1% among films, against a bar of 3.5% and 19% for predicting no change", "least_change_taken_as_resolved": "7%"}, "dielectric constant κ": {"bar": "missed, with an error in a change of 37% (45% among films), against a bar of 15% and 90% for predicting no change", "least_change_taken_as_resolved": "57%"}, "Tauc gap": {"bar": "missed, with an error in a change of 23%, against a bar of 9% and 39% for predicting no change", "least_change_taken_as_resolved": "26%"}, "mean bond length": {"bar": "missed, with an error in a change of 2.7% among films, against a bar of 2% and 22% for predicting no change", "least_change_taken_as_resolved": "4%"}, "mean coordination number": {"bar": "missed, with an error in a change of 13% (15% among films), against a bar of 10% and 69% for predicting no change", "least_change_taken_as_resolved": "17%"}}}, "atoms_in_the_cell": {"Al": 26, "B": 12, "Ge": 2, "O": 61}, "density_g_per_cm3": 2.995, "youngs_modulus_gpa": 129.526, "mean_coordination": 4.275, "mean_bond_length_angstrom": 1.727, "formation_energy_ev_per_atom": -2.922, "bulk_modulus_gpa": 102.753, "shear_modulus_gpa": 50.208, "failures": [], "structure_from_the_learned_potential": {"cubic_cell_side_angstrom": 10.285, "positions_angstrom": {"Al": [[2.582, 7.551, 7.293], [1.553, 5.934, 5.016], [5.209, 9.214, 4.509], [6.812, 7.119, 3.228], [2.461, 5.18, 2.034], [3.479, 1.887, 7.666], [8.907, 1.45, 10.031], [10.137, 8.836, 6.178], [6.449, 3.699, 3.338], [2.109, 8.172, 2.093], [6.19, 5.769, 0.919], [1.181, 2.466, 2.885], [7.425, 7.702, 6.28], [9.918, 5.911, 2.211], [1.553, 2.908, 5.544], [0.916, 0.962, 8.195], [3.674, 2.502, 0.547], [7.115, 5.047, 5.979], [0.343, 3.748, 0.133], [4.207, 6.17, 4.683], [9.875, 6.19, 7.139], [3.904, 4.646, 9.465], [8.877, 8.951, 8.805], [9.134, 8.563, 1.301], [4.039, 1.385, 4.209], [7.12, 5.26, 8.649]], "B": [[1.782, 0.531, 1.553], [8.103, 9.434, 4.064], [3.508, 9.872, 8.491], [9.025, 6.109, 9.915], [4.778, 3.545, 5.403], [7.138, 2.459, 7.829], [4.849, 8.131, 1.297], [1.872, 5.62, 8.662], [8.383, 3.243, 1.914], [1.813, 9.073, 4.859], [4.864, 0.288, 1.641], [0.063, 9.85, 3.182]], "Ge": [[9.305, 4.277, 4.504], [6.19, 10.199, 7.367]], "O": [[7.196, 2.684, 2.144], [6.051, 7.45, 1.429], [3.617, 4.292, 0.96], [9.02, 4.933, 6.152], [4.606, 0.409, 8.081], [9.249, 7.604, 10.014], [8.915, 10.031, 3.137], [6.151, 5.274, 2.62], [1.778, 1.852, 6.922], [6.858, 9.066, 3.632], [5.557, 5.096, 9.68], [2.524, 8.547, 3.86], [9.031, 5.512, 8.586], [5.09, 7.487, 4.014], [7.671, 2.077, 9.005], [1.121, 6.626, 8.096], [2.283, 9.693, 1.141], [2.25, 1.804, 1.302], [6.712, 1.53, 6.878], [6.774, 6.302, 7.264], [7.382, 6.565, 4.868], [5.013, 9.443, 0.915], [0.19, 2.073, 9.359], [2.473, 2.22, 4.112], [5.238, 4.85, 5.428], [0.585, 9.74, 4.569], [3.789, 2.904, 9.094], [0.165, 5.514, 3.878], [4.934, 1.505, 1.07], [1.37, 6.555, 1.836], [4.62, 0.19, 3.006], [7.542, 3.777, 4.713], [4.349, 0.214, 5.408], [3.058, 6.662, 5.878], [0.087, 2.819, 4.379], [1.885, 8.982, 6.248], [8.528, 7.17, 2.324], [9.003, 10.012, 0.143], [6.944, 3.805, 7.535], [3.475, 8.566, 8.4], [9.236, 2.721, 0.977], [8.952, 7.806, 7.322], [1.559, 4.493, 9.33], [9.881, 5.367, 0.489], [3.208, 5.9, 8.497], [6.043, 8.879, 6.193], [0.323, 8.731, 2.332], [1.149, 3.911, 1.851], [8.818, 4.356, 2.62], [7.21, 9.432, 8.502], [5.075, 2.875, 4.188], [1.436, 4.523, 6.048], [0.726, 0.742, 2.503], [7.657, 5.803, 0.012], [10.086, 9.952, 7.763], [3.69, 7.482, 1.494], [4.07, 2.911, 6.329], [2.52, 0.492, 8.804], [2.928, 5.385, 3.727], [0.369, 7.112, 5.751], [8.501, 9.093, 5.326]]}}, "structure_relaxed_by_dft": {"cubic_cell_side_angstrom": 10.267, "positions_angstrom": {"Al": [[2.603, 7.528, 7.296], [1.552, 5.924, 5.011], [5.188, 9.196, 4.492], [6.796, 7.11, 3.215], [2.454, 5.169, 2.035], [3.468, 1.882, 7.658], [8.894, 1.456, 10.014], [10.125, 8.82, 6.17], [6.424, 3.678, 3.334], [2.105, 8.156, 2.084], [6.164, 5.75, 0.91], [1.18, 2.458, 2.881], [7.411, 7.691, 6.269], [9.904, 5.906, 2.209], [1.534, 2.903, 5.537], [0.911, 0.957, 8.177], [3.683, 2.51, 0.551], [7.095, 5.039, 5.967], [0.353, 3.737, 0.136], [4.202, 6.158, 4.671], [9.854, 6.182, 7.124], [3.876, 4.644, 9.437], [8.856, 8.93, 8.792], [9.114, 8.558, 1.303], [4.025, 1.373, 4.209], [7.097, 5.249, 8.634]], "B": [[1.788, 0.526, 1.535], [8.088, 9.426, 4.062], [3.512, 9.853, 8.491], [9.007, 6.09, 9.9], [4.766, 3.534, 5.401], [7.132, 2.457, 7.806], [4.844, 8.123, 1.276], [1.862, 5.626, 8.648], [8.375, 3.236, 1.916], [1.822, 9.062, 4.861], [4.875, 0.297, 1.641], [0.068, 9.839, 3.181]], "Ge": [[9.279, 4.273, 4.493], [6.174, 10.179, 7.351]], "O": [[7.195, 2.662, 2.156], [6.045, 7.435, 1.42], [3.616, 4.296, 0.962], [8.998, 4.933, 6.139], [4.609, 0.423, 8.085], [9.223, 7.592, 10.002], [8.9, 10.025, 3.131], [6.135, 5.252, 2.607], [1.767, 1.848, 6.908], [6.842, 9.059, 3.627], [5.531, 5.089, 9.649], [2.523, 8.536, 3.848], [9.013, 5.497, 8.567], [5.078, 7.472, 3.992], [7.662, 2.089, 8.992], [1.108, 6.631, 8.085], [2.276, 9.665, 1.114], [2.264, 1.799, 1.297], [6.721, 1.52, 6.85], [6.755, 6.297, 7.252], [7.364, 6.555, 4.854], [5.02, 9.439, 0.905], [0.199, 2.074, 9.343], [2.466, 2.217, 4.114], [5.229, 4.843, 5.413], [0.587, 9.733, 4.571], [3.777, 2.899, 9.083], [0.179, 5.501, 3.867], [4.944, 1.526, 1.088], [1.37, 6.54, 1.826], [4.613, 0.184, 3.007], [7.517, 3.759, 4.709], [4.325, 0.2, 5.413], [3.056, 6.653, 5.864], [0.082, 2.808, 4.372], [1.89, 8.96, 6.251], [8.512, 7.164, 2.326], [8.99, 9.999, 0.143], [6.925, 3.802, 7.512], [3.5, 8.547, 8.39], [9.231, 2.717, 0.978], [8.932, 7.79, 7.309], [1.581, 4.496, 9.332], [9.867, 5.35, 0.49], [3.203, 5.913, 8.461], [6.027, 8.86, 6.174], [0.324, 8.715, 2.332], [1.153, 3.901, 1.852], [8.804, 4.356, 2.62], [7.19, 9.41, 8.495], [5.056, 2.858, 4.181], [1.43, 4.518, 6.05], [0.734, 0.74, 2.497], [7.639, 5.774, 0.018], [10.061, 9.933, 7.747], [3.681, 7.475, 1.469], [4.073, 2.904, 6.338], [2.508, 0.483, 8.785], [2.926, 5.366, 3.724], [0.369, 7.103, 5.735], [8.489, 9.082, 5.324]]}}, "run_times": ["melt and quench on the learned potential PET-MAD-S 1.6 (with VASP's single points, to correct its pressure), 6 runs (99 to 104 atoms): 3,633 to 6,654 s each on 4 vCPUs (AMD EPYC, Intel Xeon).", "r²SCAN+rVV10 relaxation in VASP, 6 runs (99 to 104 atoms): 381 to 623 s each on 16 vCPUs (AMD EPYC, Intel Xeon).", "r²SCAN response to a field in VASP, 4 runs (99 to 104 atoms): 570 to 905 s each on 16 vCPUs (AMD EPYC, Intel Xeon).", "r²SCAN+rVV10 force constants in VASP, 4 runs (99 to 104 atoms): 882 to 1,055 s each on 16 vCPUs (AMD EPYC).", "r²SCAN+rVV10 elastic constants in VASP, 5 runs (99 to 101 atoms): 952 to 1,770 s each on 16 vCPUs (AMD EPYC).", "HSE06 levels in VASP, 4 runs (99 to 104 atoms): 147 to 174 s each on 16 vCPUs (AMD EPYC).", "r²SCAN optical spectrum in VASP, 4 runs (99 to 104 atoms): 475 to 1,049 s each on 16 vCPUs (AMD EPYC).", "r²SCAN+rVV10 elastic constants in VASP, with no result: 1,218 s on 16 vCPUs (AMD EPYC)."]}